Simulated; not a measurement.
{"formula": "BaAu2Ge", "space_group": "I-4m2", "property": "band gap", "method": {"name": "HSE06, without phonons or spin–orbit coupling", "program": "dft", "known_error": "In our tests HSE06 closed several narrow gaps, of up to 0.3 eV, and an optical one of 0.75 eV. A zero can also be false where the real crystal has a lower symmetry."}, "values": {"band_gap_eV": 0.0, "band_gap_with_spin_orbit_eV": null}, "structure": {"cell": {"a": 4.699, "c": 9.714}, "sites": [["Ba", "2a", 0, 0, 0], ["Au", "4e", 0, 0, 0.352], ["Ge", "2c", 0, 0.5, 0.25]], "relaxed_in": "r²SCAN", "starting_structure": "a guess, made by putting other elements into another crystal's structure, and relaxing or resizing it with learned potentials"}, "ground_state": {"method": "r²SCAN", "program": "dft", "energy_above_hull_meV_per_atom": 8, "band_gap_eV": 0.0, "band_gap_with_spin_orbit_eV": 0.0, "magnetic_order": "none"}, "notes_on_the_results": {"notes": ["HSE06 with spin–orbit coupling wasn't run, since so plain a metal would have no gap with it either."]}, "run_times": {"this_property": ["HSE06 single point with band energies (4 atoms, 147 k-points, bands at 10 k-points): 95 s on 16 vCPUs (AMD EPYC)."]}}